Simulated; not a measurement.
{"series": "Permittivity and gap: rutile TiO₂ with n times 2 Al for Ti and 1 O vacancy, in the lowest arrangement found, stress-free", "what_changes": "the share", "about": "These values are gathered from the members' own records, and the series may have further members that aren't given here. A pair of members is compared in the methods that have both. The methods disagree on it if two put it in opposite orders, each by more than any stated margin, and it's otherwise too close to tell if one is within that margin. Signs are counted likewise. A percentage is null where the mean size is within the margin. Agreement between methods doesn't show that they're right.", "quantities": [{"quantity": "1000 over the mean static permittivity", "methods_and_checks": [{"for": ["n = 0"], "about": "DFT in VASP at 0 K, in small ordered cells, from structures that the learned potential PET-MAD proposed. Each functional has its own relaxations. A ferroelectric cell's permittivity is that of one frozen domain. So a dopant or strain that makes it more polar can lower it here, and yet raise it at room temperature, by bringing the Curie point nearer. No such permittivity has a check against measurements. Of the checks against measurements that bear on such cells, r²SCAN+rVV10 passed 1 and missed 2, as the members' records say. Undoped rutile TiO₂ is much too soft here. Its permittivity in r²SCAN+rVV10 is about 270 along a and 440 along c, against a measured 90 and 167 at room temperature, and 115 and 251 at 4 K (Samara and Peercy). So it probably turns polar too readily with strain or dopants. In PBEsol even the stress-free crystal distorts, by its vibration at (½, ½, ¼), which the real one doesn't."}, {"for": ["n = 1 in 32 formula units, Ti₃₀Al₂O₆₃", "n = 1 in 24 formula units, Ti₂₂Al₂O₄₇", "n = 1 in 16 formula units, Ti₁₄Al₂O₃₁", "n = 1 in 12 formula units, Ti₁₀Al₂O₂₃", "n = 1 in 8 formula units, Ti₆Al₂O₁₅", "n = 2 in 16 formula units, Ti₁₂Al₄O₃₀", "n = 2 in 12 formula units, Ti₈Al₄O₂₂", "n = 2 in 8 formula units, Ti₄Al₄O₁₄"], "about": "DFT in VASP at 0 K, in small ordered cells, from structures that the learned potential PET-MAD proposed. Each functional has its own relaxations. A ferroelectric cell's permittivity is that of one frozen domain. So a dopant or strain that makes it more polar can lower it here, and yet raise it at room temperature, by bringing the Curie point nearer. No such permittivity has a check against measurements. Of the checks against measurements that bear on such cells, r²SCAN+rVV10 passed 1 and missed 3, as the members' records say. It missed the check of changes with doping and alloying. A doped cell is one arrangement in one shape of cell, either of which can decide the sign of a change. Undoped rutile TiO₂ is much too soft here. Its permittivity in r²SCAN+rVV10 is about 270 along a and 440 along c, against a measured 90 and 167 at room temperature, and 115 and 251 at 4 K (Samara and Peercy). So it probably turns polar too readily with strain or dopants. In PBEsol even the stress-free crystal distorts, by its vibration at (½, ½, ¼), which the real one doesn't."}], "members": [{"member": "n = 0", "note": "Its own record lists a doubt.", "r²SCAN+rVV10": 3.1, "PBEsol": 2.1, "LDA": 4.1}, {"member": "n = 1 in 32 formula units, Ti₃₀Al₂O₆₃", "note": "By formal charges, its ions' shifts give a polarisation in µC/cm² of 1.5 in r²SCAN+rVV10, 2.2 in PBEsol and 1.3 in the LDA. Its own record lists a doubt.", "r²SCAN+rVV10": 5.4, "PBEsol": 3.5, "LDA": 6.6}, {"member": "n = 1 in 24 formula units, Ti₂₂Al₂O₄₇", "note": "By formal charges, its ions' shifts give a polarisation in µC/cm² of 2.5 in r²SCAN+rVV10, 3 in PBEsol and 2.8 in the LDA. Its own record lists a doubt.", "r²SCAN+rVV10": 4.6, "PBEsol": 1.8, "LDA": 5.9}, {"member": "n = 1 in 16 formula units, Ti₁₄Al₂O₃₁", "note": "By formal charges, its ions' shifts give a polarisation in µC/cm² of 7.5 in r²SCAN+rVV10, 10.4 in PBEsol and 7.9 in the LDA. Its own record lists a doubt.", "r²SCAN+rVV10": 2.6, "PBEsol": 5.8, "LDA": 5.0}, {"member": "n = 1 in 12 formula units, Ti₁₀Al₂O₂₃", "note": "By formal charges, its ions' shifts give a polarisation in µC/cm² of 6.1 in r²SCAN+rVV10, 8.4 in PBEsol and 5 in the LDA. Its own record lists a doubt.", "r²SCAN+rVV10": 7.7, "PBEsol": 5.4, "LDA": 5.1}, {"member": "n = 1 in 8 formula units, Ti₆Al₂O₁₅", "note": "As the cell repeats, its added Al atoms form endless sheets of sites under 4.7 Å apart. By formal charges, its ions' shifts give a polarisation in µC/cm² of 12.4 in r²SCAN+rVV10, 13.7 in PBEsol and 11.5 in the LDA. Its own record lists a doubt.", "r²SCAN+rVV10": 23.8, "PBEsol": 22.1, "LDA": 23.1}, {"member": "n = 2 in 16 formula units, Ti₁₂Al₄O₃₀", "note": "As the cell repeats, its added Al atoms form endless rows of sites under 4.7 Å apart.", "r²SCAN+rVV10": 34.2, "PBEsol": 31.8, "LDA": 33.4}, {"member": "n = 2 in 12 formula units, Ti₈Al₄O₂₂", "note": "As the cell repeats, its added Al atoms form endless sheets of sites under 4.7 Å apart.", "r²SCAN+rVV10": 36.6, "PBEsol": 34.7, "LDA": 35.2}, {"member": "n = 2 in 8 formula units, Ti₄Al₄O₁₄", "note": "As the cell repeats, its added Al atoms form an endless network of sites under 4.7 Å apart. By formal charges, its ions' shifts give a polarisation in µC/cm² of 9.9 in r²SCAN+rVV10, 10.6 in PBEsol and 9.9 in the LDA. Its own record lists a doubt.", "r²SCAN+rVV10": 43.0, "PBEsol": 40.9, "LDA": 42.6}], "agreement": {"margin": 0.5, "all methods": {"on_each_member's_sign": {"agree": 9, "disagree": 0}, "on_each_pair's_order": {"agree": 29, "disagree": 4, "too_close_to_tell": 3}}, "PBEsol against r²SCAN+rVV10": {"on_each_member's_sign": {"agree": 9, "disagree": 0}, "on_each_pair's_order": {"agree": 31, "disagree": 2, "too_close_to_tell": 3}, "mean_difference": -1.43, "mean_absolute_difference_as_percent_of_the_mean_size": 12.0, "mean_absolute_difference_in_changes_between_members_as_percent_of_their_mean_size": 8.7}, "LDA against r²SCAN+rVV10": {"on_each_member's_sign": {"agree": 9, "disagree": 0}, "on_each_pair's_order": {"agree": 32, "disagree": 2, "too_close_to_tell": 2}, "mean_difference": 0.0, "mean_absolute_difference_as_percent_of_the_mean_size": 7.3, "mean_absolute_difference_in_changes_between_members_as_percent_of_their_mean_size": 9.9}}}, {"quantity": "the permittivity between fields of ±1 MV/cm along the most polarisable axis", "methods_and_checks": [{"for": ["n = 0"], "about": "DFT in VASP at 0 K, in small ordered cells, from structures that the learned potential PET-MAD proposed. Each functional has its own relaxations. Of the checks against measurements that bear on such cells, r²SCAN+rVV10 passed none and missed 1, as the members' records say."}, {"for": ["n = 1 in 32 formula units, Ti₃₀Al₂O₆₃", "n = 1 in 24 formula units, Ti₂₂Al₂O₄₇", "n = 1 in 16 formula units, Ti₁₄Al₂O₃₁", "n = 1 in 12 formula units, Ti₁₀Al₂O₂₃", "n = 1 in 8 formula units, Ti₆Al₂O₁₅", "n = 2 in 16 formula units, Ti₁₂Al₄O₃₀", "n = 2 in 12 formula units, Ti₈Al₄O₂₂", "n = 2 in 8 formula units, Ti₄Al₄O₁₄"], "about": "DFT in VASP at 0 K, in small ordered cells, from structures that the learned potential PET-MAD proposed. Each functional has its own relaxations. Of the checks against measurements that bear on such cells, r²SCAN+rVV10 passed none and missed 1, as the members' records say. A doped cell is one arrangement in one shape of cell, either of which can decide the sign of a change."}], "members": [{"member": "n = 0", "note": "Its own record lists a doubt.", "r²SCAN+rVV10": 304.0, "PBEsol": 415.0, "LDA": 272.0}, {"member": "n = 1 in 32 formula units, Ti₃₀Al₂O₆₃", "note": "Its own record lists a doubt.", "r²SCAN+rVV10": 202.0, "PBEsol": 262.0, "LDA": 186.0}, {"member": "n = 1 in 24 formula units, Ti₂₂Al₂O₄₇", "note": "The field switches it in PBEsol. Its own record lists a doubt.", "r²SCAN+rVV10": 212.0, "PBEsol": 272.0, "LDA": 195.0}, {"member": "n = 1 in 16 formula units, Ti₁₄Al₂O₃₁", "note": "The field switches it in PBEsol. Its own record lists a doubt.", "r²SCAN+rVV10": 218.0, "PBEsol": 271.0, "LDA": 206.0}, {"member": "n = 1 in 12 formula units, Ti₁₀Al₂O₂₃", "note": "The field switches it in every functional. Its own record lists a doubt.", "r²SCAN+rVV10": 231.0, "PBEsol": 283.0, "LDA": 223.0}, {"member": "n = 1 in 8 formula units, Ti₆Al₂O₁₅", "note": "As the cell repeats, its added Al atoms form endless sheets of sites under 4.7 Å apart. Its own record lists a doubt.", "r²SCAN+rVV10": 66.1, "PBEsol": 75.8, "LDA": 66.2}, {"member": "n = 2 in 16 formula units, Ti₁₂Al₄O₃₀", "note": "As the cell repeats, its added Al atoms form endless rows of sites under 4.7 Å apart.", "r²SCAN+rVV10": 45.5, "PBEsol": 50.6, "LDA": 46.7}, {"member": "n = 2 in 12 formula units, Ti₈Al₄O₂₂", "note": "As the cell repeats, its added Al atoms form endless sheets of sites under 4.7 Å apart.", "r²SCAN+rVV10": 40.9, "PBEsol": 44.8, "LDA": 42.1}, {"member": "n = 2 in 8 formula units, Ti₄Al₄O₁₄", "note": "As the cell repeats, its added Al atoms form an endless network of sites under 4.7 Å apart. Its own record lists a doubt.", "r²SCAN+rVV10": 26.2, "PBEsol": 27.5, "LDA": 26.4}], "agreement": {"margin": 8.2, "all methods": {"on_each_member's_sign": {"agree": 9, "disagree": 0}, "on_each_pair's_order": {"agree": 34, "disagree": 0, "too_close_to_tell": 2}}, "PBEsol against r²SCAN+rVV10": {"on_each_member's_sign": {"agree": 9, "disagree": 0}, "on_each_pair's_order": {"agree": 34, "disagree": 0, "too_close_to_tell": 2}, "mean_difference": 39.6, "mean_absolute_difference_as_percent_of_the_mean_size": 26.5, "mean_absolute_difference_in_changes_between_members_as_percent_of_their_mean_size": 35.0}, "LDA against r²SCAN+rVV10": {"on_each_member's_sign": {"agree": 9, "disagree": 0}, "on_each_pair's_order": {"agree": 34, "disagree": 0, "too_close_to_tell": 2}, "mean_difference": -9.14, "mean_absolute_difference_as_percent_of_the_mean_size": 6.5, "mean_absolute_difference_in_changes_between_members_as_percent_of_their_mean_size": 10.7}}}, {"quantity": "the gap, in eV", "methods_and_checks": [{"for": ["n = 0"], "about": "DFT in VASP at 0 K, in small ordered cells, from structures that the learned potential PET-MAD proposed. Each functional has its own relaxations, but for the hybrids and any G₀W₀, which are on the r²SCAN+rVV10 structures. Of the checks against measurements that bear on such cells, HSE06 passed 1 and missed none, as the members' records say."}, {"for": ["n = 1 in 32 formula units, Ti₃₀Al₂O₆₃", "n = 1 in 24 formula units, Ti₂₂Al₂O₄₇", "n = 1 in 16 formula units, Ti₁₄Al₂O₃₁", "n = 1 in 12 formula units, Ti₁₀Al₂O₂₃", "n = 1 in 8 formula units, Ti₆Al₂O₁₅", "n = 2 in 16 formula units, Ti₁₂Al₄O₃₀", "n = 2 in 12 formula units, Ti₈Al₄O₂₂", "n = 2 in 8 formula units, Ti₄Al₄O₁₄"], "about": "DFT in VASP at 0 K, in small ordered cells, from structures that the learned potential PET-MAD proposed. Each functional has its own relaxations, but for the hybrids and any G₀W₀, which are on the r²SCAN+rVV10 structures. Of the checks against measurements that bear on such cells, HSE06 passed 1 and missed none, as the members' records say. A doped cell is one arrangement in one shape of cell, either of which can decide the sign of a change."}], "members": [{"member": "n = 0", "note": "Its own record lists a doubt.", "r²SCAN+rVV10": 2.21, "PBEsol": 1.87, "LDA": 1.84, "HSE06": 3.4, "dielectric-dependent hybrid": 3.0, "G₀W₀": 3.56}, {"member": "n = 1 in 32 formula units, Ti₃₀Al₂O₆₃", "note": "Its own record lists a doubt.", "r²SCAN+rVV10": 2.28, "PBEsol": 1.94, "LDA": 1.9, "HSE06": 3.47, "dielectric-dependent hybrid": 3.18}, {"member": "n = 1 in 24 formula units, Ti₂₂Al₂O₄₇", "note": "Its own record lists a doubt.", "r²SCAN+rVV10": 2.28, "PBEsol": 1.93, "LDA": 1.89, "HSE06": 3.48, "dielectric-dependent hybrid": 3.21}, {"member": "n = 1 in 16 formula units, Ti₁₄Al₂O₃₁", "note": "Its own record lists a doubt.", "r²SCAN+rVV10": 2.31, "PBEsol": 2.01, "LDA": 1.93, "HSE06": 3.51, "dielectric-dependent hybrid": 3.3}, {"member": "n = 1 in 12 formula units, Ti₁₀Al₂O₂₃", "note": "Its own record lists a doubt.", "r²SCAN+rVV10": 2.35, "PBEsol": 2.02, "LDA": 1.94, "HSE06": 3.55, "dielectric-dependent hybrid": 3.37}, {"member": "n = 1 in 8 formula units, Ti₆Al₂O₁₅", "note": "As the cell repeats, its added Al atoms form endless sheets of sites under 4.7 Å apart. Its own record lists a doubt.", "r²SCAN+rVV10": 2.57, "PBEsol": 2.17, "LDA": 2.14, "HSE06": 3.8, "dielectric-dependent hybrid": 3.78}, {"member": "n = 2 in 16 formula units, Ti₁₂Al₄O₃₀", "note": "As the cell repeats, its added Al atoms form endless rows of sites under 4.7 Å apart.", "r²SCAN+rVV10": 2.69, "PBEsol": 2.31, "LDA": 2.26, "HSE06": 3.96, "dielectric-dependent hybrid": 4.02}, {"member": "n = 2 in 12 formula units, Ti₈Al₄O₂₂", "note": "As the cell repeats, its added Al atoms form endless sheets of sites under 4.7 Å apart.", "r²SCAN+rVV10": 2.51, "PBEsol": 2.09, "LDA": 2.05, "HSE06": 3.75, "dielectric-dependent hybrid": 3.88}, {"member": "n = 2 in 8 formula units, Ti₄Al₄O₁₄", "note": "As the cell repeats, its added Al atoms form an endless network of sites under 4.7 Å apart. Its own record lists a doubt.", "r²SCAN+rVV10": 2.84, "PBEsol": 2.45, "LDA": 2.43, "HSE06": 4.12, "dielectric-dependent hybrid": 4.44}], "agreement": {"margin": 0.02, "all methods": {"on_each_member's_sign": {"agree": 9, "disagree": 0}, "on_each_pair's_order": {"agree": 33, "disagree": 1, "too_close_to_tell": 2}}, "PBEsol against r²SCAN+rVV10": {"on_each_member's_sign": {"agree": 9, "disagree": 0}, "on_each_pair's_order": {"agree": 34, "disagree": 0, "too_close_to_tell": 2}, "mean_difference": -0.361, "mean_absolute_difference_as_percent_of_the_mean_size": 14.7, "mean_absolute_difference_in_changes_between_members_as_percent_of_their_mean_size": 18.3}, "LDA against r²SCAN+rVV10": {"on_each_member's_sign": {"agree": 9, "disagree": 0}, "on_each_pair's_order": {"agree": 34, "disagree": 0, "too_close_to_tell": 2}, "mean_difference": -0.407, "mean_absolute_difference_as_percent_of_the_mean_size": 16.6, "mean_absolute_difference_in_changes_between_members_as_percent_of_their_mean_size": 13.9}, "HSE06 against r²SCAN+rVV10": {"on_each_member's_sign": {"agree": 9, "disagree": 0}, "on_each_pair's_order": {"agree": 35, "disagree": 0, "too_close_to_tell": 1}, "mean_difference": 1.22, "mean_absolute_difference_as_percent_of_the_mean_size": 49.9, "mean_absolute_difference_in_changes_between_members_as_percent_of_their_mean_size": 15.7}, "dielectric-dependent hybrid against r²SCAN+rVV10": {"on_each_member's_sign": {"agree": 9, "disagree": 0}, "on_each_pair's_order": {"agree": 34, "disagree": 1, "too_close_to_tell": 1}, "mean_difference": 1.13, "mean_absolute_difference_as_percent_of_the_mean_size": 46.0, "mean_absolute_difference_in_changes_between_members_as_percent_of_their_mean_size": 125.2}}}]}